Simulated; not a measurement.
{"formula": "ZrVW", "space_group": "Imma", "property": "orbital make-up of the electronic states", "method": {"name": "r²SCAN, with Löwdin's projections of the states", "program": "our DFT code", "known_error": "In our tests on 61 crystals, our DFT code and VASP agreed within 0.05 eV on a centre and 1 point on a share nine times in ten, but another choice of orbitals often changes a share by 10 to 60% of itself, and typically moves a centre by 0.1 eV, or by 0.3 for an early metal's d and 0.7 for a metal's p."}, "notes": ["Our DFT code projects the states on free atoms' orbitals, made orthogonal by Löwdin's method, and our own script averages over energy, so counts and shares are approximate.", "A shell's centre is the mean energy of the middle 80% of its filled states, over all its element's atoms, and its marks are the means around their 10% and 90% points. Its count includes its share of the bonds, so a formally empty shell has one too.", "Energies are from the Fermi level, and states are counted down to −17 eV. A shell may have gaps between its marks, so its centre is a mean and needn't be a level. Weight in a distant band can pull a mark far out, and the centre too.", "Densities of states are of both spins, and are converged to about 5%, except beside narrow peaks and in dips. Those at the Fermi level are averaged over about 0.1 eV, so beside a steep edge they take in its tail.", "The rest of the states lies in shells that aren't named, such as most elements' outer s, or in no orbital, as between the atoms. Most metals' empty p shells aren't projected on, so their neighbours' counts and shares take in part of that weight.", "These states are calculated without spin–orbit coupling, which would split W 5d."], "caution": "The crystal's structure or ground state is in some doubt; see the notes after the results.", "values": {"filled_shells": {"Zr 4d": {"electrons_per_atom": 3.0, "centre_eV": -1.32, "lower_mark_eV": -3.4, "upper_mark_eV": -0.2}, "V 3d": {"electrons_per_atom": 3.9, "centre_eV": -1.16, "lower_mark_eV": -3.0, "upper_mark_eV": -0.2}, "W 5d": {"electrons_per_atom": 5.1, "centre_eV": -1.86, "lower_mark_eV": -3.4, "upper_mark_eV": -0.6}}, "states_at_the_fermi_level_per_eV_per_atom": 1.17, "mean_states_per_eV_per_atom_in_ranges_from_the_fermi_level": {"−1.5 to 0 eV": 1.71, "−0.3 to 0 eV": 1.56, "0 to 0.3 eV": 0.79, "0 to 1.5 eV": 0.61}, "shares_at_the_fermi_level_percent": {"V 3d": 41, "Zr 4d": 28, "W 5d": 12, "the rest": 19}, "states_at_the_fermi_level_per_eV_per_atom_of_its_element": {"Zr 4d": 0.98, "V 3d": 1.45, "W 5d": 0.43}}, "structure": {"cell": {"a": 5.272, "b": 5.334, "c": 7.453}, "sites": [["Zr", "4e", 0, 0.25, 0.625], ["V", "4a", 0, 0, 0], ["W", "4c", 0.25, 0.25, 0.25]], "relaxed_in": "r²SCAN", "starting_structure": "a calculated one from the Materials Project"}, "ground_state": {"method": "r²SCAN", "program": "our DFT code", "energy_above_hull_meV_per_atom": 11, "magnetic_order": "antiferromagnetic", "kind_of_order_is_decided_in_this_method": false}, "notes_on_the_results": {"notes": ["Within 1.5 eV of the Fermi level the density of states, per eV and atom and averaged over about 0.1 eV, is highest (2.20) at −0.50 eV. It stays above half of that from −1.53 to +0.03 eV, which reaches beyond those 1.5 eV. Within 1.5 eV of the Fermi level it is lowest (0.35) at +0.45 eV.", "The remaining notes are on the crystal's structure and ground state.", "The magnetic order is undecided, since the lowest states are too close to rank with confidence. DFT often gives a metal weak moments that the real one lacks, so this one's may not be real."]}, "run_times": {"this_property": ["Our DFT code, r²SCAN single point with density of states (6 atoms, 8×8×8 k-mesh, 15×15×15 k-mesh for the density of states, spin-polarised): 74 s on 16 vCPUs (AMD EPYC)."]}}